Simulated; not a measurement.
{"formula": "CaMn4S8", "space_group": "R-3m", "property": "magnetocrystalline anisotropy and orbital moments", "method": {"name": "r²SCAN with spin–orbit coupling, in the projected form, by second variation, summed by tetrahedra, without the spins' canting", "program": "dft", "known_error": "On 20 ferromagnetic metals in our tests, given their measured structures and orders, it had the measured easy direction for 16 and the anisotropy constant within a factor of two for 10, but another order can reverse its sign. r²SCAN has no unique form for spins that can tilt. On 60 random magnets with small cells, in the DFT code but with smearing, older PAW data and coarser k-meshes, the spin–orbit part in its multicollinear form, which we trust less, differed from the projected form's by a median of 21%, and had the other sign for 6."}, "notes": ["The anisotropy is for 0 K, and includes the dipolar energy. We haven't tested the orbital moments against measurements.", "The remaining notes are on the crystal's structure and ground state.", "Without a U, r²SCAN can turn an insulating sulfide or selenide with moments into a metal, as r²SCAN did GaV₄S₈ in our tests, though most such metals had no gap in HSE06 either.", "r²SCAN can give a metal moments that are too large, or that the real one lacks, and can choose the wrong order."], "caution": "The crystal's structure or ground state is in some doubt; see the notes after the results.", "values": {"anisotropy_constant_MJ_per_m3": 0.053, "anisotropy_energy_meV_per_magnetic_atom": 0.023, "easy_axis": "c", "direction_is_clear_of_the_k_point_error": true, "spin_magnetisation_T": 0.19, "orbital_moments_μB": {"spins along c": {"Mn1": 0.003, "Mn2": 0.003}, "spins along a": {"Mn1": 0.002, "Mn2": 0.003}}}, "structure": {"cell": {"a": 6.926, "c": 20.029}, "sites": [["Ca", "3a", 0, 0, 0], ["Mn", "3b", 0, 0, 0.5], ["Mn", "9d", 0.5, 0, 0.5], ["S", "6c", 0, 0, 0.231], ["S", "18h", 0.1611, 0.8389, 0.1009]], "relaxed_in": "r²SCAN", "starting_structure": "a calculated one from the Materials Project"}, "ground_state": {"method": "r²SCAN", "program": "dft", "energy_above_hull_meV_per_atom": 43, "magnetic_order": "ferrimagnetic", "kind_of_order_is_decided_in_this_method": false}, "notes_on_the_results": {"notes": ["In the calculated order, spins are opposed in all of the Mn1–Mn2 pairs at 3.46 Å and in none of the Mn2–Mn2 pairs at 3.46 Å. An element's sites are numbered as they come in the structure. The real crystal's pattern can be another.", "Spin–orbit coupling is added to the collinear state by second variation. In r²SCAN the spin moments within atomic spheres are Mn1 −3.98, Mn2 3.07, S1 −0.11, S2 −0.08 μB.", "The easy axis is c. Spins at right angles to it, along a, cost 0.0230 meV per magnetic atom more, so K = 0.053 MJ/m³, to within about 0.003 from the k-points and how they are summed.", "In meV per magnetic atom, the energy along a less that along c is made of +0.0129 from spin–orbit coupling in second variation with smearing, +0.0023 from removing the smearing and +0.0078 from the dipolar fields between the atoms (without a sample's shape). Half the change in each element's spin–orbit energy is Ca −0.0003, Mn −0.0069, S +0.0198. That splits what two elements cause together equally between them, and would add up to the first part if second order were exact.", "Orbital moments are means over a site's atoms, projected on orthogonalised (Löwdin) atomic orbitals, in second variation, and positive where parallel to the atom's spin.", "The anisotropy field 2|K|/M would be 0.69 T and the hardness 1.34, but no field, magnetic hardness or energy product is given as a value where μ₀M is under 0.2 T.", "The dipolar part is summed over the spin density of the run without spin–orbit coupling. It leaves out each atom's field on itself, taking an atom to be all the points that lie nearest to it. With touching spheres as the atoms, it would be +0.0087 meV per magnetic atom, in place of +0.0078.", "In its projected form, r²SCAN sees the spin density only along the direction that is being tested, so a tilt of the spins away from that direction has no exchange field. Symmetry lets the spins cant when they lie along some of these directions. The projected form leaves out the energy of that canting, which can exceed the whole anisotropy, and reverse its sign.", "The finest k-mesh has 1,568 points. The directions' energies are summed on it by tetrahedra, which have no smearing but converge more slowly with the k-mesh. The density, the spin and orbital moments and the elements' shares have a Gaussian smearing of 0.1 eV. The PAW data and the cutoff, of 528 eV, are the defaults of the DFT code.", "The remaining notes are on the crystal's structure and ground state.", "Learned potentials relaxed some other structures of this formula and put them higher, and DFT didn't calculate them, so one may still be lower.", "The magnetic order is undecided, since the lowest states are too close to rank with confidence.", "The Mn ions lie on a symmetry axis and, by a rough count from the net moment, may have their d level partly filled, and no run started from a Jahn–Teller distortion that alternates from ion to ion. So r²SCAN could have missed a gap that needs such a distortion, or an order of the orbitals or charges."]}, "run_times": {"this_property": ["r²SCAN single point (13 atoms, 196 k-points, spin-polarised): 20 s on 4 vCPUs (Intel Xeon).", "NumPy and SciPy, dipolar sum over the spin density: 9 s on 4 vCPUs (Intel Xeon).", "r²SCAN single point with force-theorem magnetic anisotropy, continued from the converged state (13 atoms, 196 k-points, 1,568-point k-mesh for the non-self-consistent bands, spin-polarised): 3.4 min on 4 vCPUs (Intel Xeon).", "Together these used 16 vCPU-minutes."]}}